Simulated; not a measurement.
{"formula": "Ba5In3Ga2Sn", "space_group": "P-6m2", "property": "Bader charges", "method": {"name": "r²SCAN, with Bader's analysis of the density", "program": "our DFT code", "known_error": "In our tests on over 100 crystals, our DFT code's and VASP's mean charges of an element differed by 0.01 e in the median, and by about 0.3 e at most, in perchlorates, where our DFT code's match a calculation with all the electrons."}, "notes": ["Sites are numbered by element in the order of the structure's list, and are given only where an element's atoms differ by 0.05 e or more.", "A Bader charge is not an oxidation state: in a salt it's usually smaller, and in an alloy it also counts how the atoms share the space.", "Our own script averages the atoms' charges, and gives any maximum of the density on a bond between two like atoms of a non-metal or metalloid to those atoms.", "Electrons between the atoms, as in an electride, count as an atom's unless the density has a maximum there.", "The values leave out spin–orbit coupling."], "values": {"mean_charges_e": {"Ba": 1.12, "In": -0.5, "Ga": -0.95, "Sn": -2.16}, "charges_of_unlike_sites_e": {"Ba1": 1.13, "Ba2": 1.08, "Ba3": 1.14}, "mean_basin_volumes_Å3": {"Ba": 31.8, "In": 29.2, "Ga": 33.5, "Sn": 64.3}}, "structure": {"cell": {"a": 6.219, "c": 11.279}, "sites": [["Ba", "1a", 0, 0, 0], ["Ba", "2h", "1/3", "2/3", 0.3221], ["Ba", "2i", "2/3", "1/3", 0.2008], ["In", "3k", 0.8285, 0.1715, 0.5], ["Ga", "2g", 0, 0, 0.3075], ["Sn", "1c", "1/3", "2/3", 0]], "relaxed_in": "r²SCAN", "starting_structure": "a calculated one from the Open Quantum Materials Database"}, "ground_state": {"method": "r²SCAN", "program": "our DFT code", "energy_above_hull_meV_per_atom": 35, "magnetic_order": "none"}, "run_times": {"this_property": ["Our DFT code, r²SCAN single point with Bader charges (11 atoms, 320 k-points): 39 s on 4 vCPUs (AMD EPYC)."]}}